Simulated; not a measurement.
{"material": "ZrBi on Ge(001)", "family": "metallic compounds on silicon and germanium", "design": {"semiconductor": "Ge", "face": "(001)", "contact": "ZrBi"}, "name": "ZrBi on Ge(001)", "semiconductor": "Ge", "semiconductor_face": "(001)", "contact": "ZrBi", "contact_structure": "relaxed from COD 8100032", "contact_space_group": "Cmcm", "spin": "none, so any magnetic order is left out", "terminating_element": null, "segregated_element": null, "method": "Periodic cells of alternating semiconductor and contact, each with two interfaces and its own orientation of the contact, which takes the strain. The learned potential PET-MAD chose each cell's endings and arrangement. Our DFT code then relaxed all but the semiconductor's middle in r²SCAN (PAW, 480 eV). A barrier joins r²SCAN's Fermi level to the bulk's HSE06 band edges through the electrostatic potential in that middle, with spin–orbit coupling in the valence edge. It and the interface energy are means of the cell's two interfaces. The interface energy is against the bulk semiconductor and the strained contact, whose strain energy is the learned potential's, at the chemical potentials given, which are in the middle of any range that is left free, and against the pure element for any added atoms. That with no reservoir has each cell at the potentials that favour it least, of those that the two crystals allow. A relaxation has settled once its forces are under 0.12 eV/Å and the next step promises under 0.03 eV, or once they are under 0.35 eV/Å and two steps have gained under 0.03 eV.", "check_against_measurements": {"summary": "This method failed its comparison with measurements on such contacts. Against published barriers of 12 compound contacts on Si and Ge, half of them sputtered nitrides and most with one reading, it was 0.30 eV off (root mean square). The difference between two contacts was 0.36 eV off, which is worse than the 0.26 eV of predicting none, and had the right sign in only 7 of 18 pairs that differ by 0.2 eV or more. Three of the nitrides, including the worst miss, had an amorphous layer at the interface, which the calculation lacks, but it fails without them too. SiGe and interface energies are unchecked. So these values are this method's, and aren't known to be a real contact's.", "properties": {}}, "known_limit": "In the comparison with measurements, six of the seven contacts on Ge whose electron barriers were calculated under 0.35 eV measure 0.49 to 0.60 eV. So a low calculated electron barrier on Ge, or a high one for holes, is probably not a real contact's.", "notes": ["with one cell, the barrier is that of the arrangement found, and another search could give a different one", "every interface is clean and at 0 K; the search lets the outer 3 to 4 Å of each crystal mix, which for a reactive metal can take up most or all of the contact, as that may be only 11 Å thick", "the search is short and can miss the lowest arrangement, and the barriers have no image lowering or band bending", "the k-mesh is shifted to leave out the zone's centre, so states at a band's very edge aren't sampled; a negative barrier means that the Fermi level lies in the band, and its size is rough", "VASP supplied the band edges' small steps from the k-mesh to the true extrema, and the spin–orbit shift"], "caution": "Some of these results are doubtful; see the notes after them.", "electron_barrier_eV": 0.28, "hole_barrier_eV": 0.37, "hse06_band_gap_eV": 0.65, "interface_energy_J_per_m2": 0.77, "interface_energy_with_no_reservoir_J_per_m2": 0.95, "values_are": "means over the cells", "cells_without_a_result": 0, "barrier_standard_error_eV": 0.14, "barrier_standard_error_is": "from the 0.14 eV by which such a contact's cells usually scatter", "chemical_potentials_against_the_elements_eV": {"Ge": 0.0, "Zr": -0.48, "Bi": -0.48}, "cells": [{"contact_face": "(001)", "contact_strains_percent": [4.7, -2.7], "area_angstrom2": 64.4, "formula": "Bi33Ge62Zr36", "electron_barrier_eV": 0.28, "hole_barrier_eV": 0.37, "interface_energy_J_per_m2": 0.77, "rough_electron_barriers_at_the_semiconductors_upper_and_lower_faces_from_the_field_in_its_middle_eV": [0.35, 0.21], "depth_of_the_deepest_atom_whose_bonding_differs_from_the_bulks_angstrom": 4.3, "k_mesh": [4, 4, 1], "largest_force_eV_per_angstrom": 0.074, "relaxation_settled": true, "thickest_mixed_layer_angstrom": 0.7, "contact_atoms": 69, "contact_atoms_over_3.6_angstrom_from_the_semiconductors": 55, "structure_from_the_learned_potential": {"lattice_angstrom": [[8.027, 0.0, 0.0], [0.0, 8.027, 0.0], [4.007, -2.639, 49.187]], "species": ["Zr", "Zr", "Zr", "Bi", "Bi", "Bi", "Bi", "Bi", "Bi", "Zr", "Zr", "Zr", "Ge", "Ge", "Ge", "Zr", "Ge", "Ge", "Ge", "Ge", "Ge", "Ge", "Ge", "Ge", "Ge", "Ge", "Ge", "Ge", "Ge", "Ge", "Ge", "Ge", "Ge", "Ge", "Ge", "Ge", "Ge", "Ge", "Ge", "Ge", "Ge", "Ge", "Ge", "Ge", "Ge", "Ge", "Ge", "Ge", "Ge", "Ge", "Ge", "Ge", "Ge", "Ge", "Ge", "Ge", "Ge", "Ge", "Ge", "Ge", "Ge", "Ge", "Ge", "Ge", "Ge", "Ge", "Ge", "Ge", "Ge", "Ge", "Ge", "Ge", "Ge", "Zr", "Zr", "Ge", "Ge", "Zr", "Zr", "Zr", "Bi", "Bi", "Bi", "Bi", "Bi", "Bi", "Zr", "Zr", "Zr", "Zr", "Zr", "Zr", "Bi", "Bi", "Bi", "Zr", "Zr", "Zr", "Bi", "Bi", "Bi", "Bi", "Bi", "Bi", "Zr", "Zr", "Zr", "Bi", "Bi", "Bi", "Zr", "Zr", "Zr", "Zr", "Zr", "Zr", "Bi", "Bi", "Bi", "Bi", "Bi", "Bi", "Zr", "Zr", "Zr", "Zr", "Zr", "Zr", "Bi", "Bi", "Bi"], "cartesian_positions_angstrom": [[1.06, 2.234, -15.963], [3.708, 7.596, -15.956], [6.379, 4.958, -15.911], [0.603, 7.304, -15.12], [6.064, 1.857, -15.114], [3.37, 4.566, -15.103], [0.282, 4.089, -13.629], [2.798, 1.272, -13.528], [5.547, 6.868, -13.543], [5.311, 3.728, -12.918], [2.309, 6.317, -12.82], [7.902, 1.186, -12.582], [7.927, 6.782, -11.423], [4.19, 5.478, -11.083], [3.865, 2.59, -11.029], [8.013, 4.092, -10.696], [6.157, 1.908, -10.348], [1.706, 1.889, -10.196], [2.007, 6.043, -9.942], [6.121, 6.063, -9.764], [1.915, 3.926, -8.567], [6.146, 3.859, -8.544], [1.984, 0.055, -8.554], [6.021, 0.146, -8.542], [4.024, 3.975, -7.223], [4.006, 0.044, -7.133], [8.021, 0.029, -7.116], [0.018, 4.0, -6.999], [4.016, 6.015, -5.742], [4.01, 2.022, -5.69], [-0.006, 6.06, -5.67], [0.01, 1.98, -5.64], [6.02, 2.007, -4.257], [6.02, 6.02, -4.257], [2.007, 2.007, -4.257], [2.007, 6.02, -4.257], [6.02, 4.013, -2.838], [6.02, 8.027, -2.838], [2.007, 4.013, -2.838], [2.007, 8.027, -2.838], [0.0, 0.0, -1.419], [0.0, 4.013, -1.419], [4.013, 0.0, -1.419], [4.013, 4.013, -1.419], [0.0, 2.007, 0.0], [0.0, 6.02, 0.0], [4.013, 2.007, 0.0], [4.013, 6.02, 0.0], [2.007, 6.02, 1.419], [2.007, 2.007, 1.419], [6.02, 6.02, 1.419], [6.02, 2.007, 1.419], [2.007, 8.027, 2.838], [2.007, 4.013, 2.838], [6.02, 8.027, 2.838], [6.02, 4.013, 2.838], [4.013, 4.013, 4.257], [4.013, 0.0, 4.257], [8.027, 4.013, 4.257], [8.027, 0.0, 4.257], [3.995, 6.019, 5.723], [4.048, 1.98, 5.679], [8.008, 6.043, 5.709], [8.008, 2.002, 5.655], [1.991, 6.092, 7.193], [1.979, 1.755, 7.077], [5.995, 5.988, 7.177], [6.075, 1.735, 7.205], [2.04, 3.905, 8.302], [6.071, 3.861, 8.494], [8.166, 0.684, 8.836], [5.715, 7.602, 9.148], [2.304, 7.374, 9.373], [3.937, 1.622, 9.093], [7.849, 5.986, 9.577], [0.353, 3.08, 9.897], [3.991, 4.285, 9.864], [3.906, 6.507, 11.433], [1.19, 0.989, 11.478], [6.329, 3.819, 11.47], [4.206, 1.512, 12.147], [6.95, 6.812, 12.286], [1.595, 4.274, 12.304], [7.366, 1.977, 13.744], [2.05, 7.287, 13.814], [4.657, 4.655, 13.838], [5.08, -0.336, 14.565], [2.379, 2.316, 14.581], [7.723, 4.96, 14.667], [5.004, 4.94, 16.704], [7.675, 2.251, 16.657], [2.326, 7.611, 16.694], [7.268, 7.211, 16.654], [1.926, 4.519, 16.671], [4.594, 1.85, 16.633], [2.378, 2.297, 18.69], [5.045, 7.66, 18.688], [7.721, 4.982, 18.694], [4.694, 4.623, 19.577], [7.37, 1.949, 19.551], [2.017, 7.293, 19.57], [6.88, 6.82, 21.034], [1.531, 4.138, 21.033], [4.208, 1.464, 21.036], [1.185, 1.116, 21.901], [3.863, 6.466, 21.907], [6.542, 3.788, 21.902], [4.322, 4.246, 23.931], [6.996, 1.57, 23.931], [1.643, 6.922, 23.931], [6.601, 6.524, 23.93], [1.251, 3.848, 23.93], [3.924, 1.174, 23.932], [1.193, 1.118, 25.961], [3.868, 6.47, 25.958], [6.546, 3.793, 25.96], [6.894, 6.821, 26.826], [1.544, 4.142, 26.825], [4.221, 1.468, 26.828], [4.702, 4.628, 28.291], [7.379, 1.952, 28.302], [2.029, 7.301, 28.299], [2.387, 2.302, 29.17], [5.061, 7.659, 29.173], [7.733, 4.981, 29.162], [5.003, 4.923, 31.174], [7.671, 2.248, 31.193], [2.341, 7.594, 31.187], [7.284, 7.192, 31.211], [1.918, 4.513, 31.204], [4.592, 1.845, 31.228]]}, "structure_relaxed_in_r2scan": {"lattice_angstrom": [[8.027, 0.0, 0.0], [0.0, 8.027, 0.0], [4.031, -2.546, 49.111]], "species": ["Zr", "Zr", "Zr", "Bi", "Bi", "Bi", "Bi", "Bi", "Bi", "Zr", "Zr", "Zr", "Ge", "Ge", "Ge", "Zr", "Ge", "Ge", "Ge", "Ge", "Ge", "Ge", "Ge", "Ge", "Ge", "Ge", "Ge", "Ge", "Ge", "Ge", "Ge", "Ge", "Ge", "Ge", "Ge", "Ge", "Ge", "Ge", "Ge", "Ge", "Ge", "Ge", "Ge", "Ge", "Ge", "Ge", "Ge", "Ge", "Ge", "Ge", "Ge", "Ge", "Ge", "Ge", "Ge", "Ge", "Ge", "Ge", "Ge", "Ge", "Ge", "Ge", "Ge", "Ge", "Ge", "Ge", "Ge", "Ge", "Ge", "Ge", "Ge", "Ge", "Ge", "Zr", "Zr", "Ge", "Ge", "Zr", "Zr", "Zr", "Bi", "Bi", "Bi", "Bi", "Bi", "Bi", "Zr", "Zr", "Zr", "Zr", "Zr", "Zr", "Bi", "Bi", "Bi", "Zr", "Zr", "Zr", "Bi", "Bi", "Bi", "Bi", "Bi", "Bi", "Zr", "Zr", "Zr", "Bi", "Bi", "Bi", "Zr", "Zr", "Zr", "Zr", "Zr", "Zr", "Bi", "Bi", "Bi", "Bi", "Bi", "Bi", "Zr", "Zr", "Zr", "Zr", "Zr", "Zr", "Bi", "Bi", "Bi"], "cartesian_positions_angstrom": [[1.023, 2.147, -15.924], [3.646, 7.464, -15.936], [6.329, 4.81, -15.886], [0.591, 7.216, -15.117], [6.055, 1.751, -15.128], [3.336, 4.476, -15.082], [0.281, 4.043, -13.614], [2.821, 1.214, -13.572], [5.568, 6.775, -13.609], [5.286, 3.583, -12.949], [2.288, 6.283, -12.842], [7.92, 1.109, -12.663], [7.948, 6.784, -11.373], [4.348, 5.516, -11.23], [3.8, 2.501, -11.107], [7.883, 4.124, -10.717], [6.134, 1.878, -10.41], [1.635, 1.903, -10.191], [2.084, 6.031, -9.983], [6.097, 6.164, -9.718], [1.946, 3.941, -8.601], [6.097, 3.906, -8.548], [1.974, 0.044, -8.573], [5.994, 0.216, -8.495], [4.008, 3.986, -7.193], [3.97, 0.071, -7.121], [8.022, 0.037, -7.113], [0.021, 4.025, -7.046], [4.015, 6.033, -5.741], [4.007, 2.032, -5.675], [-0.006, 6.06, -5.678], [0.014, 2.003, -5.66], [6.02, 2.007, -4.257], [6.02, 6.02, -4.257], [2.007, 2.007, -4.257], [2.007, 6.02, -4.257], [6.02, 4.013, -2.838], [6.02, 8.027, -2.838], [2.007, 4.013, -2.838], [2.007, 8.027, -2.838], [0.0, 0.0, -1.419], [0.0, 4.013, -1.419], [4.013, 0.0, -1.419], [4.013, 4.013, -1.419], [0.0, 2.007, 0.0], [0.0, 6.02, 0.0], [4.013, 2.007, 0.0], [4.013, 6.02, 0.0], [2.007, 6.02, 1.419], [2.007, 2.007, 1.419], [6.02, 6.02, 1.419], [6.02, 2.007, 1.419], [2.007, 8.027, 2.838], [2.007, 4.013, 2.838], [6.02, 8.027, 2.838], [6.02, 4.013, 2.838], [4.013, 4.013, 4.257], [4.013, 0.0, 4.257], [8.027, 4.013, 4.257], [8.027, 0.0, 4.257], [4.006, 6.022, 5.721], [4.046, 1.981, 5.693], [8.003, 6.047, 5.72], [8.012, 2.013, 5.653], [1.99, 6.088, 7.203], [1.981, 1.767, 7.081], [6.001, 6.014, 7.198], [6.083, 1.801, 7.237], [2.052, 3.908, 8.328], [6.043, 3.897, 8.568], [8.13, 0.705, 8.833], [5.667, 7.624, 9.203], [2.294, 7.37, 9.415], [3.886, 1.631, 9.203], [7.824, 6.072, 9.583], [0.388, 3.072, 9.937], [3.972, 4.345, 9.892], [3.918, 6.526, 11.484], [1.201, 0.965, 11.521], [6.318, 3.793, 11.495], [4.217, 1.516, 12.193], [6.953, 6.774, 12.319], [1.585, 4.241, 12.339], [7.351, 1.91, 13.732], [2.066, 7.243, 13.817], [4.632, 4.624, 13.831], [5.059, -0.385, 14.566], [2.324, 2.236, 14.588], [7.652, 4.876, 14.648], [4.944, 4.845, 16.71], [7.599, 2.174, 16.658], [2.261, 7.531, 16.698], [7.194, 7.106, 16.652], [1.841, 4.42, 16.674], [4.51, 1.753, 16.642], [2.34, 2.248, 18.704], [5.015, 7.605, 18.704], [7.684, 4.921, 18.706], [4.681, 4.594, 19.589], [7.356, 1.915, 19.566], [2.008, 7.267, 19.581], [6.921, 6.834, 21.002], [1.566, 4.155, 21.0], [4.245, 1.482, 21.0], [1.236, 1.152, 21.862], [3.919, 6.506, 21.868], [6.592, 3.822, 21.863], [4.417, 4.329, 23.904], [7.087, 1.651, 23.904], [1.737, 7.003, 23.904], [6.677, 6.589, 23.905], [1.331, 3.909, 23.905], [3.993, 1.243, 23.904], [1.241, 1.158, 25.942], [3.924, 6.513, 25.937], [6.598, 3.832, 25.943], [6.922, 6.84, 26.806], [1.57, 4.164, 26.806], [4.246, 1.49, 26.808], [4.687, 4.608, 28.223], [7.363, 1.924, 28.231], [2.017, 7.275, 28.22], [2.342, 2.258, 29.097], [5.022, 7.617, 29.102], [7.693, 4.929, 29.095], [4.957, 4.869, 31.101], [7.598, 2.191, 31.128], [2.277, 7.538, 31.102], [7.212, 7.119, 31.146], [1.845, 4.431, 31.133], [4.519, 1.777, 31.148]]}}], "notes_on_the_results": {"notes": ["at electron barriers under 0.28 eV the Fermi level is inside r²SCAN's own conduction band, whose electrons may hold the barrier up", "the search could add or remove atoms at the chemical potentials given, as if from a reservoir, and the interface energy includes what that gained; had the two crystals been their only source, with pure elements left over, the same cells would give 0.95 J/m², or less if those elements reacted in turn"]}, "run_times": ["structure search with the learned potential PET-MAD (131 atoms): 694 s on 16 vCPUs (AMD EPYC).", "r²SCAN relaxation in our DFT code (131 atoms): 196 s on 16 vCPUs (AMD EPYC).", "r²SCAN single point in our DFT code (131 atoms): 617 s on 60 vCPUs (AMD EPYC)."]}